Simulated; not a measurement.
{"formula": "RhIr3ZnB3", "space_group": "Pmmm", "property": "optical response and colour of a metal", "method": {"name": "r²SCAN", "program": "dft", "known_error": "In our tests on 21 metals, its reflectance near 633 nm missed the measured one by 4 percentage points in the median, but by 19 to 28 in copper, TiN and AuAl₂, and in an earlier test by 38 in VN."}, "notes": ["The spectrum is that of independent particles, without local fields or spin–orbit coupling. The free electrons' damping isn't calculated, but taken as 0.1 eV. The transitions between bands are smeared by 0.1 eV, and their lifetimes, which would smooth peaks and dips, are left out.", "A reflectance is a flat surface's at normal incidence, and the colour is that of its mirror reflection in daylight. They and ε are means over polarisations. The film is free-standing and has that mean ε, and the sunlight is AM1.5G. The sphere is far smaller than the wavelength, and a value for a range is a mean over photon energy.", "The lowest plasmon is taken as the first energy at which ε₁ rises through zero with an ε₂ under 2, or under 5 if that zero is sharp."], "values": {"unscreened_plasma_energy_of_free_electrons_eV": 5.15, "least_unscreened_plasma_energy_over_polarisations_eV": 3.68, "polarisation_of_plasmon_and_onset": "along b", "lowest_plasmon_eV": null, "interband_onset_eV": null, "reflectance_percent": {"450 nm": 44, "550 nm": 43, "633 nm": 45, "650 nm": 45}, "permittivity_at_633_nm": {"ε1": 4.4, "ε2": 15}, "interband_ε2": {"0.5 eV": 46, "0.75 eV": 29, "1 eV": 20, "1.25 eV": 16, "1.5 eV": 17, "2 eV": 15, "3 eV": 15, "5 eV": 11}, "colour_CIELAB": {"L*": 72, "a*": 2, "b*": -1, "C*": 2}, "sunlight_absorbed_by_an_opaque_piece_percent": 46, "daylight_through_a_10_nm_film_percent": 30, "width_of_hyperbolic_range_eV": 0.0, "absorption_of_a_small_sphere_in_water_um2_per_um3": {"400 to 700 nm": 13, "700 to 1350 nm": 7.5}, "mean_interband_ε2_from_800_to_2500_nm": 24}, "structure": {"cell": {"a": 2.793, "b": 2.831, "c": 23.05}, "sites": [["Rh", "2q", 0, 0, 0.42], ["Ir", "2r", 0, 0.5, 0.3104], ["Ir", "2s", 0.5, 0, 0.0848], ["Ir", "2t", 0.5, 0.5, 0.1986], ["Zn", "1e", 0, 0.5, 0], ["Zn", "1h", 0.5, 0.5, 0.5], ["B", "2q", 0, 0, 0.2423], ["B", "2r", 0, 0.5, 0.1228], ["B", "2t", 0.5, 0.5, 0.3795]], "relaxed_in": "r²SCAN", "starting_structure": "a calculated one, made by putting other elements into a structure from the Materials Project or the Crystallography Open Database and relaxing it with the learned potential PET-OMat"}, "ground_state": {"method": "r²SCAN", "program": "dft", "energy_above_hull_meV_per_atom": 11, "magnetic_order": "none"}, "notes_on_the_results": {"notes": ["The free electrons' plasma energy is 5.15 eV (5.4 along a, 6.1 along b and 3.7 along c). The plasmon is given for light polarised along b, where the crystal conducts best. That polarisation's ε₁ first rises through zero at 1.91 eV, but with an ε₂ of 13 that is too damped to count as a plasmon. That polarisation has no plasmon up to 24 eV.", "For light polarised along b, the ε₂ of the transitions between bands is already over 1 at 0.3 eV, the lowest energy that is looked at, so no onset is given.", "At 633 nm, depending on the polarisation, it reflects 42% along a, 45% along b and 49% along c, a contrast of 7 points.", "The absorption of a small sphere of it in water has no strong, clear peak between 0.5 and 5 eV, but rises to 42 μm² per μm³ by 5 eV. The sphere's plasmon needs ε₁ near −3.5 and a small ε₂.", "From 1.29 eV to 1.91 eV, ε₁ is negative for one polarisation and positive for another, and that is the widest of several such stretches. But to count as hyperbolic it has to be larger in size than ε₂ in both, and no such range is 0.05 eV wide. Within that stretch it comes nearest at 1.60 eV, where ε is −0.42 + 17i along a, −4.1 + 14i along b and 5.1 + 17i along c."]}, "run_times": {"this_property": ["r²SCAN single point with independent-particle optics (16 atoms, 338 k-points, 192 bands, k·p interpolation between the k-points): 7.0 min on 4 vCPUs (Intel Xeon)."]}}